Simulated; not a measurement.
{"formula": "MgZrIrIn", "space_group": "F-43m", "property": "self-trapping of a carrier as a small polaron", "of": {"carrier": "hole"}, "method": {"name": "r²SCAN supercell at one k-point, searched from several distortions in PBEsol, with the carrier's self-interaction avoided by taking its energy from an orbital of the distorted, neutral cell and its forces from a run with a twentieth of it", "program": "VASP 6.6.1, with our DFT code for the permittivities", "known_error": "In 34 cases in oxides and halides, of which only three were free holes, it agreed with measurement on whether a carrier traps itself."}, "notes": ["The values leave out spin–orbit coupling.", "The remaining notes are on the crystal's structure and ground state.", "In an intermetallic compound, boride, carbide or silicide of a transition metal, the gap in r²SCAN can be too wide as well as too narrow."], "values": {"trapping_energy_eV": 0.0}, "structure": {"cell": {"a": 6.596}, "sites": [["Mg", "4a", 0, 0, 0], ["Zr", "4c", 0.25, 0.25, 0.25], ["Ir", "4b", 0.5, 0.5, 0.5], ["In", "4d", 0.75, 0.75, 0.75]], "relaxed_in": "r²SCAN", "starting_structure": "a calculated one from the Open Quantum Materials Database"}, "ground_state": {"method": "r²SCAN", "program": "our DFT code", "energy_above_hull_meV_per_atom": 28, "magnetic_order": "none"}, "notes_on_the_results": {"notes": ["The supercell has 52 atoms, and its images lie 10.4 Å apart. In that cell, at one mean-value k-point, away from Γ, VASP relaxed three starting distortions with PBEsol, in which none bound the hole, and then the likeliest of them with r²SCAN. In r²SCAN, at that k-point, the undistorted cell's highest filled orbital is 47% on Zr, 39% on Ir and 12% on In, counting only what lies within spheres about the atoms.", "No self-trapped hole was found. From the likeliest starting structure it spread too far to count as localised in both functionals, even when the forces that it exerts on the atoms were artificially increased. So the trapping energy is given as 0. A large polaron, wider than the cell, isn't ruled out.", "A starting distortion around a single atom was calculated for Ir, Zr and In, and for no other element. Much of the valence-band top lies on Ir."]}, "run_times": {"this_property": ["Our DFT code, r²SCAN single point (4 atoms, 5×5×5 k-mesh): 4 s on 4 vCPUs (AMD EPYC).", "Our DFT code, r²SCAN DFPT Γ-point phonons, permittivity and Born charges with their ground state (4 atoms, 6×6×6 k-mesh, further k-points of its own for the field's response): 15 s on 4 vCPUs (AMD EPYC)."]}}